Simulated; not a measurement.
{"formula": "CaHfO3", "space_group": "Imma", "property": "elastic stiffness", "method": {"name": "r²SCAN, from the stresses under strains of about 1% with the atoms relaxed, at 0 K", "program": "dft", "known_error": "In our tests of r²SCAN on semiconductors and insulators without moments, the bulk modulus was typically 6% from the measured one (167 crystals), and the shear modulus 4%, mostly too high (57)."}, "notes": ["The constants are the independent ones, in Voigt's notation, with x along a and y in the plane of a and b.", "The first three moduli are a polycrystal's, as Hill's means of Reuss's and Voigt's bounds, and they give the sound speeds and the Debye temperature. The hydrostatic bulk modulus is a single crystal's, in the limit of zero pressure. The minimum conductivity is Cahill's estimate of what vibrations alone would carry in the same solid fully disordered, at high temperature, and isn't the crystal's.", "An elastically stable crystal can still have unstable vibrations.", "The values leave out spin–orbit coupling.", "The remaining notes are on the crystal's structure and ground state.", "The gap in r²SCAN is typically 20 to 30% too narrow, by our tests."], "caution": "The crystal's structure or ground state is in some doubt; see the notes after the results.", "values": {"bulk_modulus_GPa": 175, "shear_modulus_GPa": 99.0, "young_modulus_GPa": 250, "poisson_ratio": 0.26, "elastically_stable": true, "elastic_constants_GPa": {"C11": 305, "C12": 74.9, "C13": 126, "C22": 319, "C23": 104, "C33": 347, "C44": 85.0, "C55": 102, "C66": 90.0}, "density_g_per_cm3": 6.88, "hydrostatic_bulk_modulus_GPa": 173, "bulk_modulus_bounds_GPa": [173, 176], "shear_modulus_bounds_GPa": [98.1, 99.8], "universal_anisotropy_index": 0.1, "bulk_over_shear_modulus": 1.76, "young_moduli_along_x_y_z_GPa": [254, 282, 277], "linear_compressibilities_along_x_y_z_per_TPa": [2.15, 2.16, 1.46], "longitudinal_sound_speed_km_per_s": 6.67, "transverse_sound_speed_km_per_s": 3.79, "mean_sound_speed_km_per_s": 4.22, "debye_temperature_K": 536, "minimum_lattice_thermal_conductivity_W_per_m_K": 1.4}, "structure": {"cell": {"a": 5.72, "b": 7.972, "c": 5.645}, "sites": [["Ca", "4e", 0, 0.25, 0.4762], ["Hf", "4a", 0, 0, 0], ["O", "4e", 0, 0.25, 0.887], ["O", "8g", 0.25, 0.0629, 0.25]], "relaxed_in": "r²SCAN", "starting_structure": "a calculated one from the Alexandria database"}, "ground_state": {"method": "r²SCAN", "program": "dft", "energy_above_hull_meV_per_atom": 25, "magnetic_order": "none"}, "notes_on_the_results": {"notes": ["The remaining notes are on the crystal's structure and ground state.", "The crystal lies 25 meV per atom above another structure of this formula, one from the Materials Project in space group Pnma."]}, "run_times": {"this_property": ["r²SCAN relaxation in a fixed cell for the elastic constants, 6 runs (10 atoms, 5×5×5 k-mesh, 4 steps): 10 to 15 s each on 16 vCPUs (AMD EPYC), summing to 74 s.", "r²SCAN relaxation in a fixed cell for the elastic constants (10 atoms, 5×5×5 k-mesh, 1 step): 14 s on 4 vCPUs (AMD EPYC).", "Together these used 21 vCPU-minutes."]}}